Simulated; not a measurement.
{"film": "amorphous Ga₂O₃", "defect": "one Cl in place of an O", "series": "Cl atoms in place of O in amorphous Ga₂O₃, from site to site", "method": "Plane-wave PAW DFT in our DFT code, at the one k-point (¼, ¼, ¼) and at the film's own fixed lattice. r²SCAN found the structures, with the middle of a smooth cutoff at 330 eV in the searches and then at 540 eV. HSE06, DD-PBE0 and HISS are single points at those structures, at 510 eV. DD-PBE0 has 1/ε∞ = 0.307 of exact exchange, by the film's calculated ε∞, and HISS is a double range-separated hybrid. An even number of electrons was relaxed without spin, and then tested for a lower magnetic state in r²SCAN, but not in the hybrids. \"HSE06, relaxed\" is no single point, but has each structure converged again in HSE06. At each charge DFT relaxed starting structures about the site. Where a first round of those gave a form of the wanted sort, with an even number of electrons, a learned potential proposed more. The lowest form of that sort was taken, which needn't be the lowest in the cell. Where hops were searched, it then settled, step by step, into any lower minimum that it reaches with its charge kept, either over less than 0.2 eV or, if that minimum is no hop away, by a way no higher than its lowest hop. The film wasn't annealed about it. At +1 it's the ion Cl⁻ at the chosen O's site, or within 2.5 Å of it. At −1, r²SCAN searched for a form that traps two further electrons on metals, of which one lies within 4.2 Å of that site or of the ion. Where there is none, or the level (+1/−1) lies over the conduction edge, it's a shallow donor as far as this search shows, and any such trap is at most metastable. Its starts had the ion at or beside its site, so that form and level are for an ion that has had no time to diffuse away. Parting into a neutral vacancy and a distant ion is often lower, and is estimated apart, where both were calculated. That adds the vacancy's formation energy to that of the added ion that is its cell's lowest in r²SCAN, with no interaction or barrier. Charge 0 wasn't searched, since all three traps of one electron that we tested gave it to the band in a larger cell. A formation energy has the Fermi level at the same method's conduction edge, counts Cl from ½Cl₂ and O from ½O₂ at rest, and has Kumagai and Oba's correction for a charge's images. A level (q/q′) is the Fermi level at which those charges' lowest forms tie. Unless they say otherwise, levels are counted from the same method's conduction edge in the perfect cell, with its atoms at rest, so a positive one is in the band. The valence edge is that cell's highest filled level, and a level under it means that the holes would rather be in the band. Two charges' forms may lie at different places, and what is calculated from both then includes the energy of that move. The edges are from a 2×2×2 mesh through Γ. Electrons that spread over more than a quarter of the atoms are the band's, and give no value. Atoms' charges and spins, lengths and harmonic wavenumbers are r²SCAN's, the last with all but the defect's own atoms held. A free energy adds the ideal gases, those atoms' modes and an O₂'s spin states, less the chosen O's three modes for each O of the film that those atoms include or replace, and no other change in the film's vibrations or edges. To see whether the glass itself had relaxed, each of r²SCAN's forms was undone and relaxed, which can miss a gain. A form one hop away wasn't, and may include one. It's the end of a hop that was recorded, and others may end lower. In, Ga and Zn count as bonded to O, F or N within 2.65, 2.35 and 2.5 Å, and to Cl within 0.35 more. Two anions are bonded within 2.1 Å, or 2.3 with Cl. A metal's count of O leaves out an added O₂. Its bond to O is broken or made if it passes that length by 0.15 Å on both sides. Coordinates are in Å from the middle of the defect's anions, or from the O that has most of a lone hole, as are a form's distances to the chosen site and to other forms. The film's change leaves out any atom that is added or taken out, with its bonds.", "film's_making": "The film is modelled by 8 cubic, periodic and stoichiometric cells of 180 atoms, with no surface and no hydrogen of their own. A learned potential cooled each from a melt, at 10 K/ps from 1,900 to 700 K, at no pressure. r²SCAN relaxed the cells to zero pressure, though a cube keeps a shear stress of about 1 GPa, and aged them: it put a vacancy (neutral, and +2) or a proton at each O, or a hydride beside each metal atom, relaxed, undid that and relaxed again, and kept any form that was over 0.04 eV lower with no O–O or metal–metal bond. A wider search can still find lower ones. A sputtered or ALD film isn't made so, and its structure may differ.", "known_errors": "At 30 sites of ten such defects in three compositions, r²SCAN's search was repeated with up to twice the starts and other random shakes. Of their 55 forms, 51 kept their energy within 0.05 eV. The other four differed by 0.3 to 0.5 eV (20 to 35% of r²SCAN's mean gap), two each way, so a search can miss a lower form. The two that fell were among the five traps beside F or Cl, so the level (+1/−1) may well be too high, there by 0.15 eV. In cells four times as large, relaxed again in r²SCAN at the lower cutoff and with no new search, 55 formation energies moved by 0.13 eV, and 39 levels by 0.12 (root mean squares; both about 9% of that gap). Those of charged added O, of two holes and of two trapped electrons moved by up to 0.5. At the same structures, 16 r²SCAN levels differed in VASP by 0.04 eV, and 47 formation energies by 0.08 (root mean squares; 3 and 6% of that gap). At 15 sites this defect's formation energy at +1 was higher there, by 0.13 eV (9%) on average, for a reason that we haven't traced. From each method's conduction edge, 27 two-electron levels of added O, and of N, F or Cl in an O's place, lay on average 0.60 eV higher in r²SCAN than in the RPA with G₀W₀'s edge, and 0.42 higher in HSE06 (20 and 14% of G₀W₀'s gap). DD-PBE0's and HISS's differed from the RPA's by 2 and 4% of it (root mean squares).", "lab_check": "No energy or level of this defect in an amorphous film was compared with a measurement, so those and their trends with composition are unchecked. In crystals, the enthalpies of making ZnCl₂, GaCl₃ and InCl₃ from their metals' oxides and Cl₂, with O₂ given off, were compared with measured ones, at 298 K and with r²SCAN's harmonic modes. HSE06's were 0.06 eV off for each Cl (a root mean square; 25% of these small enthalpies), within our bar of 0.2 eV, r²SCAN's 28%, DD-PBE0's 24% and HISS's 9%. HSE06's changes between metals were off by 12% of the measured changes, within our bar of 50%. None has dispersion, which would lower these open crystals, so errors may cancel there. HSE06's gap of amorphous InGaZnO₄ is 21% under measured ones, and DD-PBE0's and HISS's are 8 to 9% over.", "cell": {"atoms": "Ga72 O108", "side_Å": 12.91, "film's_density_g/cm³": 5.26}, "site": "cell 6, site 126 (Ga3), an O that was chosen at random, apart from its cell's others", "that_O_in_the_perfect_film": {"its_metals_(and_how_many_O_each_has)": "Ga at 1.79 Å (4 O), Ga at 1.86 Å (5 O), Ga at 1.98 Å (5 O)", "Bader_charge_e": -1.33, "electron's_potential_energy_over_the_mean_at_O_eV": 0.13, "atoms_within_3.5_Å_of_it_xyz": "O 0.00 0.00 0.00; Ga -0.09 -0.44 1.73; Ga 1.12 1.30 -0.72; Ga -0.33 -1.29 -1.46; O 1.03 -0.26 -2.19; O -2.19 -1.18 -1.06; O -1.96 -0.36 1.97; O 0.56 2.71 0.61; Ga -2.92 -0.23 0.39; O 0.54 -2.12 2.00; O 0.66 0.90 2.76; O 0.58 -2.80 -0.84; O -2.86 1.48 -0.31; O 3.02 1.11 -0.56; O 0.73 2.35 -2.15"}, "cell's_gap_eV": {"r²SCAN": 2.29, "HSE06": 3.44, "DD-PBE0": 4.73, "HISS": 4.48, "HSE06, relaxed": 3.45}, "calculated_static_permittivity_in_the_correction": 11.1, "charges": [{"charge": "+1", "starting_structures": "35, of which 1 went to another place or bonding", "it_is": "a chloride ion", "its_anions": [{"atom": "Cl", "its_metals_(and_how_many_O_each_has)": "Ga at 2.19 Å (3 O), Ga at 2.51 Å (4 O), Ga at 2.63 Å (4 O)", "Bader_charge_e": -0.61}], "from_the_chosen_site_Å": 0.44, "film's_change": {"furthest_move": "Ga by 1.27 Å", "move_over_0.5_Å": "2 Ga and 6 O", "bonds_broken": "6 Ga–O", "bonds_made": "4 Ga–O"}, "atoms_within_3.5_Å_xyz": "Cl 0.00 0.00 0.00; Ga -0.14 -0.79 2.04; Ga -0.46 -2.01 -1.45; Ga 1.97 1.75 -0.02; O 1.11 -1.37 -2.17; O 0.71 2.55 1.07; O -2.21 -1.68 -0.84; O 1.36 2.07 -1.66; O -2.01 -0.74 2.17; Ga -2.98 -0.68 0.57; O -2.95 1.03 -0.10; O 3.11 0.32 -0.19; O 0.64 0.52 3.06; O 0.51 -2.47 2.15; O 0.47 -3.38 -0.65", "its_own_atoms'_wavenumbers_cm⁻¹": [330, 248, 157], "formation_energy_eV": {"r²SCAN": 3.29, "HSE06": 3.52, "DD-PBE0": 3.92, "HISS": 3.64, "HSE06, relaxed": 3.6}, "of_which_the_images'_correction_in_r²SCAN_eV": 0.09, "to_add_for_a_free_energy_eV": {"against": "1 bar of Cl₂ and 0.2 bar of O₂"}}, {"charge": "−1", "starting_structures": "48, of which 18 shared their charge with a band, or had no bond to hold it", "it_is": "a chloride ion, with two electrons trapped near it", "its_anions": [{"atom": "Cl", "its_metals_(and_how_many_O_each_has)": "Ga at 2.30 Å (4 O)", "Bader_charge_e": -0.65}], "trapped_electrons": {"of_the_highest_filled_level": "Ga with 3 O has 28% (and gains 0.81 e), Ga with 4 O has 15% (and gains 0.38 e)", "closest_of_those_metals": "Ga–Ga at 2.60 Å, against 3.24 in the perfect film"}, "from_the_chosen_site_Å": 3.64, "film's_change": {"furthest_move": "O by 1.71 Å", "move_over_0.5_Å": "4 O", "bonds_broken": "2 Ga–O", "bonds_made": "1 Ga–O"}, "atoms_within_3.5_Å_xyz": "Cl 0.00 0.00 0.00; Ga -2.20 -0.67 0.18; O -2.09 0.20 -1.74; O 2.77 -0.20 0.31; Ga -0.73 -0.75 -2.60; O -1.81 -1.01 2.01; O 0.33 -2.15 -2.00; O -0.78 1.63 2.38; Ga -1.69 2.02 -1.81; Ga 2.85 1.54 -0.02; O 1.68 2.64 1.02; Ga 2.47 -1.29 1.76; Ga 1.03 1.83 2.56; O 2.01 -2.68 0.28; Ga 2.18 -2.12 -1.46", "its_own_atoms'_wavenumbers_cm⁻¹": [292, 195, 133], "trapped_electrons'_Kohn–Sham_level_from_the_conduction_edge_eV": {"r²SCAN": -1.46, "HSE06": -2.19, "DD-PBE0": -3.32, "HISS": -2.82, "HSE06, relaxed": -2.23}, "formation_energy_eV": {"r²SCAN": 3.15, "HSE06": 2.93, "DD-PBE0": 2.36, "HISS": 2.57, "HSE06, relaxed": 2.91}, "of_which_the_images'_correction_in_r²SCAN_eV": 0.12, "to_add_for_a_free_energy_eV": {"against": "1 bar of Cl₂ and 0.2 bar of O₂"}}], "between_the_charges'_forms_in_r²SCAN_Å": {"+1 and −1": 3.2}, "levels_from_the_conduction_edge_eV": {"(+1/−1)": {"r²SCAN": -0.07, "HSE06": -0.3, "DD-PBE0": -0.78, "HISS": -0.53, "HSE06, relaxed": -0.35}}, "stablest_of_these_charges_at_the_conduction_edge,_before_any_hop": {"r²SCAN": "−1", "HSE06": "−1", "DD-PBE0": "−1", "HISS": "−1", "HSE06, relaxed": "−1"}, "those_methods_agree_on_it": true, "formation_energy_of_this_site's_bare_vacancy,_before_any_settling_elsewhere,_by_charge_eV": {"+2": {"r²SCAN": 5.92, "HSE06": 6.21, "DD-PBE0": 7.34, "HISS": 7.25, "HSE06, relaxed": 6.35}, "0": {"r²SCAN": 3.66, "HSE06": 3.52, "DD-PBE0": 3.65, "HISS": 3.96, "HSE06, relaxed": 3.54}}, "energy_of_filling_it_from_½Cl₂,_with_electrons_at_the_conduction_edge_eV": {"from charge 0 to +1": {"r²SCAN": -0.37, "HSE06": 0.0, "DD-PBE0": 0.27, "HISS": -0.32, "HSE06, relaxed": 0.06}, "from charge +2 to +1": {"r²SCAN": -2.63, "HSE06": -2.69, "DD-PBE0": -3.42, "HISS": -3.62, "HSE06, relaxed": -2.75}}, "if_it_parts_into_that_vacancy_and_a_distant_ion": {"added_ions_compared_in_this_cell": 1, "formation_energy_of_the_lowest_at_−1_eV": {"r²SCAN": -0.87, "HSE06": -0.85, "DD-PBE0": -1.5, "HISS": -1.51, "HSE06, relaxed": -0.87}, "its_sum_with_the_neutral_vacancy's_eV": {"r²SCAN": 2.79, "HSE06": 2.67, "DD-PBE0": 2.15, "HISS": 2.45, "HSE06, relaxed": 2.67}, "that_sum_over_the_searched_form_at_−1_eV": {"r²SCAN": -0.36, "HSE06": -0.26, "DD-PBE0": -0.2, "HISS": -0.13, "HSE06, relaxed": -0.24}, "level_(+1/−1)_with_that_sum,_from_the_conduction_edge_eV": {"r²SCAN": -0.25, "HSE06": -0.43, "DD-PBE0": -0.88, "HISS": -0.59, "HSE06, relaxed": -0.46}}, "notes": ["At charge +1, this is the form into which it settled while its hops were searched, 0.10 eV under the first search's lowest in r²SCAN. ", "At charge −1 the ion lies 3.6 Å from its site, so that form may be better seen as an added ion near a neutral vacancy.", "At charge −1, the film doesn't go back once the defect is undone, but in r²SCAN stays 0.07 eV over where it began."], "note_on_the_runs": "A run of rough relaxations has up to four, with the time of all and the steps of the longest.", "run_times": ["rough r²SCAN relaxations of a search, in our DFT code, 46 runs (180 atoms): 140 to 2,089 s each on 4 vCPUs (AMD EPYC, Intel Xeon).", "relaxations with a learned potential, and not DFT (180 atoms): 7 s on one shared H100.", "r²SCAN relaxation and single point, in our DFT code, 6 runs (180 atoms): 245 to 658 s each on 8 vCPUs (AMD EPYC, Intel Xeon).", "single points in HSE06, DD-PBE0, HISS, with the search for lower states, in our DFT code, 2 runs (180 atoms): 39 to 42 s each on one H100.", "HSE06 relaxation and single point, in our DFT code, 2 runs (180 atoms): 26 to 27 s each on one H100.", "r²SCAN force constants by finite differences, in our DFT code, 4 runs (180 atoms): 267 to 649 s each on 8 vCPUs (AMD EPYC, Intel Xeon).", "the molecule Cl₂ in each method, with its modes, in our DFT code (2 atoms): 120 s on 8 vCPUs (AMD EPYC).", "the molecule O₂ in each method, in our DFT code (2 atoms): 46 s on one H200.", "single points in HSE06, DD-PBE0, HISS, with the search for lower states, in our DFT code (180 atoms): 1,008 s on 16 vCPUs (AMD EPYC).", "HSE06 relaxation and single point, in our DFT code (180 atoms): 445 s on 16 vCPUs (AMD EPYC).", "rough r²SCAN relaxations of a search, in our DFT code (180 atoms): 62 s on 8 vCPUs (AMD EPYC).", "single points in HSE06, DD-PBE0, HISS, with the search for lower states, in our DFT code (180 atoms): 54 s on one H200.", "HSE06 relaxation and single point, in our DFT code (180 atoms): 27 s on one H200.", "single points in r²SCAN, HSE06, DD-PBE0, HISS, with the search for lower states, in our DFT code (180 atoms): 147 s on one H200.", "single points in HSE06, with the search for lower states, in our DFT code (180 atoms): 38 s on one H200."]}